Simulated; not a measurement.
{"formula": "MnOF", "space_group": "Pm", "property": "band gap", "method": {"name": "HSE06, without phonons or spin–orbit coupling", "program": "dft", "known_error": "In our tests HSE06 and r²SCAN disagreed on which magnets are half-metals, as on Co₂MnSi and Co₂FeSi, and we have no test of one spin's gap against measurement."}, "notes": ["HSE06 exaggerates a metal's splitting of the spins, and can make a half-metal of one that really has no such gap, or no moments.", "The calculation keeps the crystal's symmetry, so it could miss a gap that needs orbitals or charges to order, or atoms to pair.", "The remaining notes are on the crystal's structure and ground state.", "r²SCAN+U can choose the wrong magnetic order, or give one to a crystal that really has none."], "caution": "The crystal's structure or ground state is in some doubt; see the notes after the results.", "structure": {"cell": {"a": 4.741, "b": 3.01, "c": 14.142, "beta": 96.21}, "sites": [["Mn", "1a", 0, 0, 0], ["Mn", "1a", 0.052, 0, 0.6664], ["Mn", "1a", 0.1001, 0, 0.331], ["Mn", "1b", 0.485, 0.5, 0.1638], ["Mn", "1b", 0.5256, 0.5, 0.8324], ["Mn", "1b", 0.5767, 0.5, 0.5012], ["O", "1a", 0.2972, 0, 0.1003], ["O", "1a", 0.3378, 0, 0.767], ["O", "1a", 0.3902, 0, 0.4351], ["O", "1a", 0.7052, 0, 0.9006], ["O", "1a", 0.7689, 0, 0.5658], ["O", "1b", 0.2437, 0.5, 0.2677], ["F", "1a", 0.7306, 0, 0.23], ["F", "1b", 0.1927, 0.5, 0.9382], ["F", "1b", 0.2507, 0.5, 0.6044], ["F", "1b", 0.8012, 0.5, 0.0679], ["F", "1b", 0.8551, 0.5, 0.7295], ["F", "1b", 0.8965, 0.5, 0.3898]], "relaxed_in": "r²SCAN+U (U = 1.7 eV on Mn)", "starting_structure": "a calculated one from the Materials Project"}, "values": {"band_gap_eV": 0.0, "gap_of_one_spin_eV": 3.47, "sizes_of_the_largest_moments_within_atomic_spheres_μB": {"Mn": 3.6, "O": 0.18}}, "ground_state": {"method": "r²SCAN+U", "program": "dft", "energy_above_hull_meV_per_atom": 39, "band_gap_eV": 0.0, "magnetic_order": "ferrimagnetic", "kind_of_order_is_decided_in_this_method": false}, "notes_on_the_results": {"notes": ["It is a half-metal in HSE06: the minority spin has a gap of 3.47 eV, with the Fermi level about 2.1 eV above the gap's lower edge.", "In r²SCAN+U it is a half-metal too.", "The remaining notes are on the crystal's structure and ground state.", "Another structure of this formula, one from the Materials Project in space group Cmmm, lies 26 meV per atom below the crystal.", "The magnetic order is undecided, since the lowest states are too close to rank with confidence.", "The crystal comes out as a metal with its U, which suits insulators: a U favours moments, and an order of charges or orbitals that would open a gap can be missed."]}, "run_times": {"this_property": ["HSE06 single point with band energies, 2 runs (18 atoms, 72 k-points, bands at 6 k-points, spin-polarised): 60 to 63 s each on 16 vCPUs (AMD EPYC).", "PBEsol+U single point, 6 runs (18 atoms, 15 k-points, spin-polarised): 10 to 21 s each on 4 vCPUs (Intel Xeon), summing to 1.7 min.", "PBEsol+U search for the lowest filling of the orbitals (18 atoms, 15 k-points, spin-polarised, light settings): 22 s on 4 vCPUs (Intel Xeon).", "Together these used 41 vCPU-minutes."]}}